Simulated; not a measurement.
{"formula": "Ta2MnPd9", "space_group": "P4/mmm", "property": "magnetic ground state among collinear orders", "method": {"name": "r²SCAN", "program": "dft", "known_error": "On metals of V to Ni other than oxides and halides in our tests, it told rightly whether a magnet has a net moment or is an antiferromagnet in 82 of 96, made strong magnets' net moments 14% too large on average, and gave moments to 13 of 22 that have no magnetic order. Its competing phases and elements may have used any of our builds. Put on one zero, their energies agreed within 0.13 meV per atom in nine of ten, but about one magnetic run in fifty ended in another state."}, "notes": ["The moments are spins alone, and a site's is that within a sphere whose radius is about 0.4 of its atom's shortest bond.", "The values with spin–orbit coupling rest on a further run, with no atom moved and the spins started along c. All the others leave it out.", "Plain r²SCAN's moments in the antiferromagnetic metals that we tested were about right where the measured ones are large, but 1 to 2 μB too high where those are about 2 μB or less. Plain r²SCAN also gives moments, small or large, to many metals that have no magnetic order."], "caution": "Some of these results are doubtful; see the notes after them.", "values": {"magnetic_order": "antiferromagnetic", "kind_of_order_is_decided_in_this_method": true, "net_moment_μB_per_formula_unit": 0.0, "site_moments_μB": {"Mn": [4.33, -4.33]}, "with_spin_orbit": {"sizes_of_spin_moments_μB": {"Mn": 4.33}}, "without_it_on_the_same_k_points": {"sizes_of_spin_moments_μB": {"Mn": 4.33}}, "list_of_orders": [{"order": "the ground state's order (spins opposed in half of the Mn–Mn pairs at 3.93 Å and all at 11.79 Å)", "energy_meV_per_magnetic_atom": -8.0}, {"order": "spins opposed in half of the Mn–Mn pairs at 3.93 Å and none at 11.79 Å", "energy_meV_per_magnetic_atom": -7.6}, {"order": "parallel spins", "energy_meV_per_magnetic_atom": 0}, {"order": "spins opposed in none of the Mn–Mn pairs at 3.93 Å and all at 11.79 Å", "energy_meV_per_magnetic_atom": 0.8}, {"order": "spins opposed in all of the Mn–Mn pairs at 3.93 Å and none at 11.79 Å", "energy_meV_per_magnetic_atom": 29}]}, "structure": {"cell": {"a": 3.925, "c": 11.79}, "sites": [["Ta", "2g", 0, 0, 0.3254], ["Mn", "1a", 0, 0, 0], ["Pd", "1c", 0.5, 0.5, 0], ["Pd", "2e", 0, 0.5, 0.5], ["Pd", "2h", 0.5, 0.5, 0.3372], ["Pd", "4i", 0, 0.5, 0.1712]], "relaxed_in": "r²SCAN", "starting_structure": "a calculated one from the Alexandria database"}, "ground_state": {"method": "r²SCAN", "program": "dft", "energy_above_hull_meV_per_atom": 21}, "notes_on_the_results": {"notes": ["By their coarse meshes of k-points, the list's energies can be several meV off.", "Spins are opposed in half of the Mn–Mn pairs at 3.93 Å and in all at 5.55 Å. The spins form alternating (101) layers, 3.7 Å apart.", "This is the lowest state found from seven collinear starts. The list's distances and energies, per Mn, are from rougher runs with fewer k-points, on the structure relaxed from parallel spins. With the full k-points, and relaxed only where that promised a gain, this state lies 7.6 meV per Mn below parallel spins. Relaxing this order promised next to no gain, so its structure is the one to which the parallel start relaxed. The list leaves out further states, from +10.5 up."]}}